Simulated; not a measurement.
{"molecule": "Al(iPr)2", "what": "The cross section and rate for the ionisation of diisopropylaluminium by electrons, with its polarisability, in the gas", "formula": "C6H14Al", "ligands": {"iPr": "isopropyl"}, "about": "Each species is calculated as one molecule in vacuum, in its lowest form found. Molecules are chosen to fill series, and some have never been made.", "series": ["The ions of M(iPr)2, in the gas", "The ions of Al(iPr)X, in the gas", "The ions of AlX2, in the gas", "The ions of AlH₂₋ₙ(iPr)ₙ, in the gas", "The ions of AlMe₂₋ₙ(iPr)ₙ, in the gas", "The ions of Al(iPr)ₙ, in the gas", "The ions of Al(iPr)₂₋ₙClₙ, in the gas"], "method": {"structure": "The lowest form found of the neutral, a doublet, from starts that the learned potential OrbMol-v2 proposed. It was relaxed in ωB97X-D3(BJ), in PySCF.", "cross_section": "The binary-encounter-Bethe (BEB) model of Kim and Rudd (Phys. Rev. A 50, 3954), a formula with no fitted constant, on the binding and kinetic energies of Hartree–Fock orbitals from PySCF 2.15.1. Those are in def2-TZVP. The level with the largest share (97%) of the orbital that ωB97X-D3(BJ)'s ion lacks is moved to ωB97M-V's vertical ionisation energy, as is any that lies above that, and the others keep Hartree–Fock's energies, which are often too deep. The rates depend strongly on those levels, so they're rougher than the peak. It's the total over all the ions that a collision gives, but leaves out excitation followed by autoionisation. Orbitals of like energies are listed together. Atoms beyond Ne have that basis uncontracted, and SBKJC core potentials, after Huo and Kim (Chem. Phys. Lett. 319, 576). Ionisation from those cores is left out.", "on_G₀W₀'s_levels": "The same sum, on ωB97X-D3(BJ)'s orbitals in that basis, with their binding energies from PySCF's G₀W₀ (density-fitted, by analytic continuation), and with no level moved. Each estimates a band of the photoelectron spectrum, without spin–orbit coupling, though beyond about 20 eV a real band often breaks up into satellites. Levels that DFT puts deeper than 40 eV only keep DFT's energies, and are marked so. A level's make-up is Löwdin's, in the free atoms' orbitals. Each spin has levels of its own, which only roughly stand for the ion's multiplets.", "dipole_and_polarisability": "ωB97M-V without its VV10 term, in PySCF, with all electrons in x2c-TZVPPall and diffuse functions. The polarisability is the electronic part alone, from the dipole in small static fields."}, "checks_against_measurements": ["On 13 measured peak cross sections of main-group molecules (etchants, CO2 and halides of Si, Ga, Ge and Sn), BEB on Hartree–Fock's levels is off by a mean of 1.54 Å² (20.6%), and it misses the limits that were set beforehand (20% in values, 50% in their differences, and 85% of those with the right sign). Its mean signed error is -9.8%, and its largest is 3.71 Å². Its differences between related molecules are 38% off, and 10 of the 11 that are clearly not zero have the right sign. On those 13, BEB on G₀W₀'s levels is off by 22.7%, and misses the limits too. On 7 more (alcohols, oxides of nitrogen and C2H2), which are too few to judge, the two are off by 12.5% and 20.6%, or 16.1% and 19.5% with a rough value for SiMe4.", "The rates, and the cross sections away from the peak, aren't checked.", "On 240 measured photoelectron bands up to 20 eV, of 50 small closed-shell molecules with no metal (matched in order), G₀W₀ is off by a mean of 0.24 eV (1.6%) and at most 1.0 eV, which passes the limit of 3% that was set beforehand. On 58 measured first bands of closed shells, many with heavy atoms, G₀W₀ is off by a mean of 0.15 eV (1.3%) and at most 0.5 eV, which passes the limit of 3% that was set beforehand. Radicals' aren't checked.", "On 16 measured polarisabilities (of hydrides, halides, three metallocenes and OsO4), ωB97M-V is off by a mean of 0.31 Å³ (3.6%), which passes the limit of 6% that was set beforehand, as do its trends. It had no case like this one, so this counts as unchecked."], "vertical_ionisation_energy_eV": {"ωB97M-V": 6.55, "PBE0-D3(BJ)": 6.68, "r²SCAN-D4": 6.69, "B2GP-PLYP-D3(BJ)": 6.61, "CCSD(T)": 6.67}, "Hartree–Fock_orbitals_[binding_eV,kinetic_eV,electrons]": [[7.5, 15.8, 1, "moved to the ionisation energy"], [9.2, 29.4, 1], [9.8, 30.5, 1], [11.4, 23.5, 1], [12.2, 22.3, 1], [12.8, 31.2, 7], [12.8, 33.4, 1], [14.3, 26.6, 4], [14.8, 27.9, 3], [15.0, 26.9, 1], [15.7, 24.7, 2], [16.4, 23.3, 6], [21.1, 32.5, 4], [25.0, 34.6, 4], [28.2, 34.0, 4], [305.0, 435.9, 12]], "BEB_cross_section_Å²": {"8 eV": 0.406, "10 eV": 1.0, "12 eV": 1.75, "15 eV": 3.66, "20 eV": 8.18, "30 eV": 14.5, "50 eV": 19.4, "70 eV": 20.1, "100 eV": 19.3, "200 eV": 14.9, "500 eV": 8.54, "1000 eV": 5.13}, "its_peak": {"eV": 68, "Å²": 20.1}, "BEB_rate_coefficient_for_Maxwellian_electrons_m³_per_s": {"kT = 2 eV": {"value": 1.3e-15, "with_the_methods'_highest_and_lowest_ionisation_energies": [1.2e-15, 1.3e-15]}, "kT = 3 eV": {"value": 6.6e-15, "with_the_methods'_highest_and_lowest_ionisation_energies": [6.3e-15, 6.6e-15]}, "kT = 5 eV": {"value": 3.3e-14, "with_the_methods'_highest_and_lowest_ionisation_energies": [3.2e-14, 3.3e-14]}, "kT = 10 eV": {"value": 1.5e-13, "with_the_methods'_highest_and_lowest_ionisation_energies": [1.5e-13, 1.5e-13]}}, "on_G₀W₀'s_levels": {"G₀W₀_levels_[binding_eV,kinetic_eV,electrons,make-up]": [[7.1, 16.8, 1, "49% Al 3p, 22% Al 3s"], [8.7, 30.4, 1, "66% C 2p"], [9.1, 31.1, 1, "67% C 2p"], [10.8, 23.5, 1, "49% C 2p, 25% H 1s"], [11.4, 23.2, 1, "44% C 2p, 31% H 1s"], [12.0, 31.7, 7, "66% C 2p, 30% H 1s"], [12.0, 33.8, 1, "74% C 2p, 23% H 1s"], [13.6, 27.9, 6, "63% C 2p, 34% H 1s"], [14.1, 27.7, 2, "69% C 2p, 28% H 1s"], [14.7, 25.1, 2, "66% C 2p, 29% H 1s"], [15.3, 23.7, 6, "68% C 2p, 25% H 1s"], [18.9, 33.2, 4, "33% C 2s, 32% H 1s"], [22.1, 35.6, 4, "48% C 2s, 34% H 1s"], [24.4, 34.7, 4, "62% C 2s, 24% H 1s"], [279.2, 435.5, 12, "99% C 1s", "DFT's"]], "BEB_cross_section_Å²": {"8 eV": 0.209, "10 eV": 0.842, "12 eV": 1.66, "15 eV": 4.24, "20 eV": 9.47, "30 eV": 16.5, "50 eV": 21.6, "70 eV": 22.2, "100 eV": 21.1, "200 eV": 16.2, "500 eV": 9.25, "1000 eV": 5.55}, "its_peak": {"eV": 66, "Å²": 22.3}, "BEB_rate_coefficient_for_Maxwellian_electrons_m³_per_s": {"kT = 2 eV": 1.1e-15, "kT = 3 eV": 6.7e-15, "kT = 5 eV": 3.7e-14, "kT = 10 eV": 1.7e-13}, "agreement": "Its first level, at 7.06 eV, is 8% above ωB97M-V's vertical ionisation energy. Its peak is 10% above that on Hartree–Fock's levels, and its rate at kT = 3 eV is 2% above theirs."}, "in_ωB97M-V": {"dipole_moment_D": 0.36, "mean_polarisability_Å³": 18.0}, "atoms_in_ωB97X-D3(BJ)_Å": "Al 0.000 0.000 0.000; C 1.163 2.154 1.566; C 0.046 1.098 1.666; C -1.288 1.731 2.079; H 0.949 2.895 0.775; H 1.270 2.719 2.509; H 2.144 1.706 1.338; H 0.341 0.371 2.452; H -1.201 2.281 3.034; H -2.083 0.978 2.200; H -1.641 2.452 1.321; C 1.714 -1.648 -1.823; C 1.758 -0.737 -0.590; C 2.459 -1.428 0.594; H 1.122 -2.558 -1.629; H 2.726 -1.978 -2.123; H 1.257 -1.146 -2.692; H 2.349 0.166 -0.848; H 1.904 -2.323 0.927; H 3.474 -1.768 0.320; H 2.561 -0.763 1.468", "run_times": ["ωB97X-D3(BJ) relaxations of a neutral species, with its vibrations, and its single points in four functionals and with spin–orbit coupling, and its ions at that structure, its Hartree–Fock orbitals and its dipole in small fields, in PySCF (21 atoms): 1,070 s on 8 vCPUs (AMD EPYC).", "ωB97X-D3(BJ) single points of a neutral and its cation, with the neutral's Hartree–Fock orbitals and G0W0 levels, in PySCF (21 atoms): 132 s on 8 vCPUs (Intel Xeon)."]}